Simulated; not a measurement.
{"formula": "Rb3KNp2Te6", "space_group": "C2/m", "property": "magnetic ground state among collinear orders", "method": {"name": "r²SCAN+rVV10", "program": "dft", "known_error": "On compounds of Ce, Yb and the actinides in our tests, it told rightly whether a magnet has a net moment or is an antiferromagnet in 29 of 41, and gave moments to 30 of 43 that have no magnetic order."}, "notes": ["The moments are spins alone, and a site's is that within a sphere whose radius is about 0.4 of its atom's shortest bond.", "A label such as Te2 counts that element's sites, in the structure's order.", "The values with spin–orbit coupling rest on a further run, with no atom moved and the spins started along c. All the others leave it out. A small change in an actinide's spin doesn't show that the coupling matters little.", "A partly filled 5f shell has several states in r²SCAN, and a calculation can end in one that is up to 0.1 eV per atom above the lowest, with another gap and another ranking of the magnetic orders.", "The moments on neptunium are the spins alone, without the orbital moment, which opposes the spin and is usually as large or larger. The real moments on neptunium, and their order, may be quite different, or they may vanish.", "With moments on an open 5f shell, the gap in r²SCAN+rVV10 was typically one to two thirds of HSE06's in our tests, both without spin–orbit coupling, which may narrow them.", "With spin–orbit coupling a gap in r²SCAN+rVV10 is usually too narrow, so it needn't be nearer the real one than the gap without."], "caution": "Some of these results are doubtful; see the notes after them.", "structure": {"cell": {"a": 21.335, "b": 4.616, "c": 10.088, "beta": 106.91}, "sites": [["Rb", "2a", 0, 0, 0], ["Rb", "4i", 0.3461, 0, 0.6654], ["K", "2c", 0, 0, 0.5], ["Np", "4i", 0.3314, 0, 0.1668], ["Te", "4i", 0.1731, 0, 0.633], ["Te", "4i", 0.1785, 0, 0.0531], ["Te", "4i", 0.4741, 0, 0.2403]], "relaxed_in": "r²SCAN+rVV10", "starting_structure": "a calculated one from the Alexandria database"}, "values": {"magnetic_order": "antiferromagnetic", "kind_of_order_is_decided_in_this_method": true, "net_moment_μB_per_formula_unit": 0.0, "site_moments_μB": {"Np": [3.27, -3.27], "Te2": [0.05, -0.05], "Te3": [0.09, -0.09]}, "with_spin_orbit": {"sizes_of_spin_moments_μB": {"Np": 3.08}}, "without_it_on_the_same_k_points": {"sizes_of_spin_moments_μB": {"Np": 3.27}}, "list_of_orders": [{"order": "the ground state's order (spins opposed in 3/4 of the Np–Np pairs at 4.61 Å, none at 8.23 Å and half at 8.80 Å)", "energy_meV_per_magnetic_atom": -1.2}, {"order": "spins opposed in 3/4 of the Np–Np pairs at 4.61 Å, all at 8.23 Å and half at 8.80 Å", "energy_meV_per_magnetic_atom": -0.7}, {"order": "spins opposed in none of the Np–Np pairs at 4.61 Å, all at 8.23 Å and none at 8.80 Å", "energy_meV_per_magnetic_atom": -0.3}, {"order": "spins opposed in none of the Np–Np pairs at 4.61 Å, none at 8.23 Å and all at 8.80 Å", "energy_meV_per_magnetic_atom": -0.1}, {"order": "parallel spins", "energy_meV_per_magnetic_atom": 0}]}, "ground_state": {"method": "r²SCAN+rVV10", "program": "dft", "energy_above_hull_meV_per_atom": 58}, "notes_on_the_results": {"notes": ["By their coarse meshes of k-points, the list's energies can be several meV off.", "Spins are opposed in all of the Np–Np pairs at 4.62 Å and in half at 4.68 Å. The spins form (110) layers 1.5 to 3.0 Å apart, two up and two down.", "This is the lowest state found from 11 collinear starts. The list's distances and energies, per Np, are from rougher runs with fewer k-points, on the structure relaxed from parallel spins. With the two compared states relaxed and with the full k-points, this state lies 12.0 meV per Np below parallel spins. The list leaves out further states, from +0.2 up. In the list, the states at −0.3, −0.1 and 0 are metals.", "This order ends lower than in the list, after a relaxation that strains the crystal by up to 1.4%.", "The ground state's band edges weren't searched for again with spin–orbit coupling, so its gap with that may be too wide."]}}